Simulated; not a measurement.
{"formula": "C4H20MnN2O10S2", "space_group": "P-1", "property": "dielectric response", "method": {"name": "r²SCAN+U+rVV10 (U = 1.7 eV on Mn) finite displacements for the vibrations and the Born charges, by forces and Berry phases, and HSE06 perturbation theory for the electronic permittivity, at 0 K, in its magnetic order", "program": "dft", "known_error": "In our tests of this method on magnetic insulators in which HSE06 gave a value, most of them with a U, the electronic permittivity was typically 5% from the measured one (12 crystals, whose mean errors reached 10%), and the static one typically 7% (15, many measured at room temperature, whose mean errors reached 21%), but no tested crystal was molecular or hydrogen-bonded or was made of layers or chains."}, "notes": ["Perturbation theory here doesn't take r²SCAN with spin, so the electronic permittivity is HSE06's, on the same structure.", "Harmonic stretches of bonds to H lie several per cent above the real ones.", "Any group that turns in the real crystal, and would add to the static permittivity, is held here in one orientation.", "The indices and the reflectance, at normal incidence, hold well below the gap and above the vibrations, and the polarisability is by Clausius and Mossotti's relation. A single permittivity is a mean over directions, and the single index and the reflectance follow from the mean electronic permittivity. The principal indices are listed lowest first, and the birefringence is their spread.", "Tensors have x along a and y in the plane of a and b, and a Born tensor is that of the atom at its site's listed position, with a row for each direction of the field. An element's sites are numbered in the structure's order.", "The listed frequencies are harmonic, at Γ and transverse, with each degenerate set given once. Stability away from Γ wasn't calculated.", "The remaining notes are on the crystal's structure and ground state.", "In our tests on oxides of divalent Mn or Ni, the gap in r²SCAN with a U was mostly too narrow, by up to 1.8 eV.", "r²SCAN+U+rVV10 can choose the wrong magnetic order, or give one to a crystal that really has none."], "caution": "Some of these results are doubtful; see the notes after them.", "values": {"static_permittivity": 5.36, "electronic_permittivity": 2.49, "ionic_permittivity": 2.87, "refractive_index": 1.58, "principal_refractive_indices": [1.548, 1.588, 1.599], "birefringence": 0.052, "reflectance_below_the_gap": 0.05, "electronic_polarisability_Å3_per_formula_unit": 25.9, "static_permittivity_tensor": [[5.87, -0.14, 0.02], [-0.14, 5.47, -0.01], [0.02, -0.01, 4.74]], "electronic_permittivity_tensor": [[2.55, 0, -0.02], [0, 2.51, -0.04], [-0.02, -0.04, 2.42]], "born_charges_e": [{"site": "N", "mean": -0.76, "tensor": [[-0.93, 0.18, 0.04], [0.16, -0.39, 0], [0.16, -0.07, -0.96]]}, {"site": "H1", "mean": 0.1, "tensor": [[0.13, 0.04, 0.07], [0.05, 0.08, 0.02], [0.08, 0.06, 0.1]]}, {"site": "H2", "mean": 0.62, "tensor": [[0.72, -0.18, 0.61], [-0.11, 0.17, -0.11], [0.56, -0.18, 0.97]]}, {"site": "H3", "mean": 0.66, "tensor": [[1.19, 0.06, -0.34], [0.03, 0.26, -0.02], [-0.32, -0.05, 0.52]]}, {"site": "H4", "mean": 0.64, "tensor": [[0.64, 0.43, 0.1], [0.52, 0.97, 0.14], [0.08, 0.08, 0.31]]}, {"site": "H5", "mean": 0.06, "tensor": [[-0.02, -0.09, -0.02], [-0.04, 0.13, -0.01], [-0.03, -0.03, 0.06]]}, {"site": "H6", "mean": 0.15, "tensor": [[0.17, 0, 0.01], [-0.01, 0.11, -0.04], [0.01, -0.09, 0.16]]}, {"site": "H7", "mean": 0.63, "tensor": [[1.04, -0.3, -0.51], [-0.16, 0.2, 0.09], [-0.68, 0.22, 0.65]]}, {"site": "H8", "mean": 0.05, "tensor": [[-0.02, 0.07, -0.05], [0.02, 0.04, -0.04], [-0.04, -0.01, 0.12]]}, {"site": "H9", "mean": 0.63, "tensor": [[0.5, -0.36, 0.07], [-0.42, 1.05, -0.09], [0.08, -0.12, 0.34]]}, {"site": "H10", "mean": 0.62, "tensor": [[0.35, 0.14, 0.02], [0.28, 1.02, 0.34], [0.04, 0.26, 0.49]]}, {"site": "Mn", "mean": 2.46, "tensor": [[2.87, 0.12, -0.11], [-0.15, 2.24, -0.21], [0, -0.11, 2.27]]}, {"site": "C1", "mean": 0.28, "tensor": [[0.18, 0.02, -0.09], [0.1, 0.27, -0.27], [-0.07, -0.29, 0.37]]}, {"site": "C2", "mean": 0.24, "tensor": [[0.16, -0.01, 0.06], [-0.07, 0.36, 0.31], [0.05, 0.34, 0.2]]}, {"site": "O1", "mean": -1.27, "tensor": [[-1.47, -0.23, 0.15], [-0.24, -1.28, -0.16], [0.1, -0.12, -1.06]]}, {"site": "O2", "mean": -1.64, "tensor": [[-2.56, -0.69, -0.66], [-0.49, -1.11, 0.07], [-0.17, 0.25, -1.24]]}, {"site": "O3", "mean": -1.62, "tensor": [[-1.86, 0.88, 0.17], [0.69, -2.03, -0.31], [-0.26, 0.17, -0.97]]}, {"site": "O4", "mean": -1.24, "tensor": [[-1.18, 0.08, 0.14], [0, -1.58, -0.17], [0.08, -0.06, -0.98]]}, {"site": "O5", "mean": -1.72, "tensor": [[-1.43, -0.1, 0.46], [-0.23, -2.04, 0.95], [0.34, 0.38, -1.7]]}, {"site": "S", "mean": 2.36, "tensor": [[2.95, 0, -0.18], [0.01, 2.64, -0.6], [-0.01, -0.68, 1.49]]}], "infrared_active_frequencies_cm-1": [77, 106, 122, 130, 137, 149, 159, 167, 187, 202, 234, 239, 250, 270, 310, 334, 387, 476, 501, 590, 610, 624, 665, 705, 756, 856, 870, 878, 890, 905, 914, 951, 992, 1024, 1095, 1104, 1244, 1339, 1371, 1411, 1465, 1479, 1484, 1511, 1655, 1670, 1684, 2847, 2916, 3049, 3069, 3126, 3138, 3152, 3363, 3389, 3459], "permittivity_that_each_adds": [0.25, 0.11, 0.1, 0.17, 0.05, 0.21, 0.01, 0.26, 0.05, 0.22, 0.3, 0.12, 0.14, 0.05, 0.07, 0.05, 0.01, 0.02, 0.02, 0.02, 0.03, 0.06, 0.03, 0.04, 0.02, 0.04, 0.09, 0.11, 0.03, 0.01, 0.03, 0.01, 0.0, 0.0, 0.0, 0.0, 0.0, 0.0, 0.0, 0.0, 0.0, 0.0, 0.0, 0.01, 0.0, 0.01, 0.0, 0.03, 0.03, 0.0, 0.0, 0.0, 0.0, 0.02, 0.02, 0.01, 0.02], "other_optical_frequencies_cm-1": [47, 87, 101, 113, 124, 139, 149, 158, 169, 174, 218, 238, 246, 320, 355, 432, 466, 474, 480, 495, 619, 631, 663, 709, 753, 836, 838, 861, 877, 890, 911, 946, 969, 1052, 1081, 1183, 1232, 1347, 1356, 1431, 1453, 1462, 1488, 1519, 1656, 1674, 1684, 2850, 2945, 3051, 3066, 3126, 3139, 3153, 3370, 3389, 3455], "highest_polar_longitudinal_frequency_cm-1": 3503}, "structure": {"cell": {"a": 5.413, "b": 6.613, "c": 9.799, "alpha": 106.69, "beta": 96.28, "gamma": 100.02}, "sites": [["N", "2i", 0.0968, 0.9025, 0.3734], ["H", "2i", 0.0165, 0.3871, 0.5798], ["H", "2i", 0.0588, 0.1279, 0.7097], ["H", "2i", 0.1019, 0.6489, 0.8029], ["H", "2i", 0.1693, 0.4544, 0.1652], ["H", "2i", 0.2149, 0.8146, 0.5558], ["H", "2i", 0.2006, 0.2166, 0.3611], ["H", "2i", 0.2403, 0.8447, 0.3199], ["H", "2i", 0.3465, 0.1773, 0.5213], ["H", "2i", 0.4383, 0.5222, 0.7478], ["H", "2i", 0.467, 0.7713, 0.7767], ["Mn", "1a", 0, 0, 0], ["C", "2i", 0.0407, 0.785, 0.4787], ["C", "2i", 0.17, 0.1403, 0.4445], ["O", "2i", 0.0509, 0.3188, 0.1551], ["O", "2i", 0.2376, 0.1131, 0.857], ["O", "2i", 0.3423, 0.9726, 0.129], ["O", "2i", 0.3565, 0.6299, 0.7213], ["O", "2i", 0.4217, 0.688, 0.2248], ["S", "2i", 0.4767, 0.7813, 0.1004]], "relaxed_in": "r²SCAN+U+rVV10 (U = 1.7 eV on Mn)", "starting_structure": "a measured one from the Crystallography Open Database"}, "ground_state": {"method": "r²SCAN+U+rVV10", "program": "dft", "energy_above_hull_meV_per_atom": 105, "magnetic_order": "antiferromagnetic"}, "notes_on_the_results": {"notes": ["Of the 2.87 that the ions add to the mean permittivity, 0.30 comes from the vibration at 234 cm⁻¹ (kinetic energy 45% O and 41% Mn), 0.26 from that at 167 cm⁻¹ (54% O, 14% C and 10% S) and 0.25 from that at 77 cm⁻¹ (34% C, 20% N and 19% O). The polar vibrations' mean frequency, weighted by what each adds and taken over inverse squares, is 161 cm⁻¹.", "The lowest optical vibration's kinetic energy is 50% O, 21% C, 15% S and 12% H, and the highest one's 94% H.", "The lowest vibration at Γ, at 47 cm⁻¹, is too near zero to tell whether the crystal would distort.", "The structure's symmetry forbids piezoelectricity.", "For comparison, the crystal was relaxed again and calculated wholly in PBEsol, with a U of 3.9 eV on Mn, without dispersion forces. Its volume there is 1.9% larger. Its gap on the k-mesh is then 4.84 eV. That gives a mean electronic permittivity of 2.66 and a static one of 5.80, with the lowest vibration at 59 cm⁻¹. That relaxation, and any run in PBEsol with phonons or Berry phases, count in this record's times, but not in its values."]}, "run_times": {"this_property": ["r²SCAN+U+rVV10 finite-difference Γ-point phonons with their ground state (78 atoms, 16 k-points, spin-polarised): 23 min on 16 vCPUs (AMD EPYC).", "r²SCAN+U+rVV10 single point with Berry-phase polarisation, 118 runs (78 atoms, 36 k-points, spin-polarised): 33 s to 2.3 min each on 16 vCPUs, summing to 2.1 h.", "HSE06 single point (78 atoms, 6 k-points, spin-polarised): 1.7 min on 16 vCPUs (Intel Xeon).", "HSE06 DFPT permittivity and Born charges with their ground state (78 atoms, 6 k-points, further k-points of its own for the field's response, spin-polarised): 4.6 min on 32 vCPUs (AMD EPYC).", "PBEsol+U single point (78 atoms, 16 k-points, spin-polarised): 10 s on 16 vCPUs (AMD EPYC).", "PBEsol+U relaxation, 2 runs (78 atoms, spin-polarised): 35 s (72 k-points, 2 steps) and 2.1 min (16 k-points, 12 steps) on 16 vCPUs.", "PBEsol+U single point with band energies, 2 runs (78 atoms, 72 k-points, spin-polarised): 97 s (bands at 52 k-points) and 4.5 min (bands at 81 k-points) on 16 vCPUs (Intel Xeon).", "PBEsol+U DFPT Γ-point phonons, permittivity and Born charges with their ground state (78 atoms, 16 k-points, further k-points of its own for the field's response, spin-polarised): 3.1 min on 16 vCPUs (AMD EPYC).", "Together these used 47 vCPU-hours."]}}